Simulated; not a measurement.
{"formula": "AgAu4", "space_group": "C2/m", "property": "Bader charges", "method": {"name": "r²SCAN, with Bader's analysis of the density", "program": "our DFT code", "known_error": "In our tests on over 100 crystals, our DFT code's and VASP's mean charges of an element differed by 0.01 e in the median, and by about 0.3 e at most, in perchlorates, where our DFT code's match a calculation with all the electrons."}, "notes": ["A Bader charge is not an oxidation state: in a salt it's usually smaller, and in an alloy it also counts how the atoms share the space.", "Our own script averages the atoms' charges, and gives any maximum of the density on a bond between two like atoms of a non-metal or metalloid to those atoms.", "Electrons between the atoms, as in an electride, count as an atom's unless the density has a maximum there.", "The values leave out spin–orbit coupling.", "The remaining notes are on the crystal's structure and ground state.", "Another structure of this formula, one from Alexandria in space group I4/m, lies 5 meV per atom below the crystal."], "values": {"mean_charges_e": {"Ag": 0.27, "Au": -0.07}, "mean_basin_volumes_Å3": {"Ag": 15.5, "Au": 18.0}}, "structure": {"cell": {"a": 9.65, "b": 2.909, "c": 7.115, "beta": 118.94}, "sites": [["Ag", "2a", 0, 0, 0], ["Au", "4i", 0.1995, 0, 0.8019], ["Au", "4i", 0.3989, 0, 0.5994]], "relaxed_in": "r²SCAN", "starting_structure": "a calculated one from the Alexandria database"}, "ground_state": {"method": "r²SCAN", "program": "our DFT code", "energy_above_hull_meV_per_atom": 9, "magnetic_order": "none"}, "run_times": {"this_property": ["Our DFT code, r²SCAN single point with Bader charges (5 atoms, 1,080 k-points): 43 s on 4 vCPUs (Intel Xeon)."]}}